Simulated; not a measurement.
{"formula": "ZrCu4Al2", "space_group": "P2_1/m", "property": "electric field gradients and quadrupole couplings", "method": {"name": "r²SCAN", "program": "dft", "known_error": "In our tests on 74 crystals, 83 quadrupole couplings of various elements lay typically 10% from the measured ones, and within 25% four times in five, though small ones can be far off."}, "notes": ["The gradients are for atoms at rest. Vzz is the tensor's principal value of largest size. A coupling is the size of eQVzz/h, for the isotope's tabulated quadrupole moment Q (Stone, IAEA, INDC(NDS)-0833, 2021). A site's number counts its element's sites in the structure's order."], "caution": "Some of these results are doubtful; see the notes after them.", "values": {"sites": {"Zr": {"Vzz_1e21_V_per_m2": 3.15, "asymmetry": 0.27, "isotope": "91Zr", "quadrupole_coupling_size_MHz": 13.4, "highest_NQR_line_MHz": 3.97}, "Cu1": {"Vzz_1e21_V_per_m2": 2.65, "asymmetry": 0.55, "Vzz_axis": "at 73° to its shortest bond (to Cu)", "isotope": "63Cu", "quadrupole_coupling_size_MHz": 14.1, "highest_NQR_line_MHz": 7.4}, "Cu2": {"Vzz_1e21_V_per_m2": 3.01, "asymmetry": 0.25, "Vzz_axis": "towards a neighbouring Al", "isotope": "63Cu", "quadrupole_coupling_size_MHz": 16.0, "highest_NQR_line_MHz": 8.1}, "Cu3": {"Vzz_1e21_V_per_m2": -3.43, "asymmetry": 0.46, "Vzz_axis": "at 64° to its shortest bond (to Cu)", "isotope": "63Cu", "quadrupole_coupling_size_MHz": 18.3, "highest_NQR_line_MHz": 9.44}, "Cu4": {"Vzz_1e21_V_per_m2": -3.31, "asymmetry": 0.24, "Vzz_axis": "at 33° to its shortest bond (to Cu)", "isotope": "63Cu", "quadrupole_coupling_size_MHz": 17.6, "highest_NQR_line_MHz": 8.89}, "Al1": {"Vzz_1e21_V_per_m2": -1.55, "asymmetry": 0.45, "isotope": "27Al", "quadrupole_coupling_size_MHz": 5.48, "highest_NQR_line_MHz": 1.58}, "Al2": {"Vzz_1e21_V_per_m2": -1.38, "asymmetry": 0.31, "isotope": "27Al", "quadrupole_coupling_size_MHz": 4.87, "highest_NQR_line_MHz": 1.44}}}, "structure": {"cell": {"a": 5.55, "b": 4.119, "c": 8.81, "beta": 102.28}, "sites": [["Zr", "2e", 0.1061, 0.25, 0.2681], ["Cu", "2e", 0.0835, 0.25, 0.5858], ["Cu", "2e", 0.5206, 0.25, 0.7028], ["Cu", "2e", 0.5456, 0.25, 0.1551], ["Cu", "2e", 0.8047, 0.25, 0.9536], ["Al", "2e", 0.2321, 0.25, 0.8993], ["Al", "2e", 0.6445, 0.25, 0.4514]], "relaxed_in": "r²SCAN", "starting_structure": "a calculated one from the Alexandria database"}, "ground_state": {"method": "r²SCAN", "program": "dft", "energy_above_hull_meV_per_atom": 64, "magnetic_order": "none"}, "notes_on_the_results": {"notes": ["By Löwdin's projections, Cu2's d orbitals hold 9.72 electrons, and dxy + dx²−y² − (dxz + dyz)/2 − dz² is +0.02, with z along the axis of Vzz; Cu3's d orbitals hold 9.72 electrons, and dxy + dx²−y² − (dxz + dyz)/2 − dz² is +0.02, with z along the axis of Vzz; Cu4's d orbitals hold 9.70 electrons, and dxy + dx²−y² − (dxz + dyz)/2 − dz² is +0.01, with z along the axis of Vzz. These counts move charge from anions to cations, so they compare only between sites with like neighbours, and to about 0.03 electron. A positive imbalance makes Vzz more positive, but uneven p orbitals, which aren't counted, often outweigh it.", "At Zr, Al1 and Al2, a coarser mesh of k-points may change the gradient by up to a quarter, or by 0.04 × 10²¹ V/m² where it is small."]}, "run_times": {"this_property": ["r²SCAN single point with electric field gradients, 2 runs (14 atoms): 25 s (972 k-points) and 27 s (486 k-points) on 16 vCPUs.", "r²SCAN single point (14 atoms, 486 k-points): 42 s on 16 vCPUs (Intel Xeon).", "Together these used 25 vCPU-minutes."]}}